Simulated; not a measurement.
{"material": "amorphous SiO₂/largely crystalline HfO₂ with an oxide layer of 75% V and 25% Tc", "family": "dipole layers between amorphous silica and largely crystalline hafnia", "design": {"dopant": "Tc", "codopant": "V", "share": 75}, "added_cations_1e14_per_cm2": {"Tc": 1.81, "V": 5.44}, "method": "Learned potentials made this structure. NEP89 quenched the two films, and PET-MAD relaxed them, and then, with every mass set to 25 u, melted the middle of the stack at 5000 K, held it at 3200 K for 4.5 ps, cooled it to 1400 K in 9 ps and then to 100 K, and relaxed it. r²SCAN at 500 eV (PAW, Γ point, dipole correction) then relaxed it for up to 12 steps, towards 0.12 eV/Å. Atoms tagged 0 stayed where the potentials put them, and those tagged 2 moved as one body. The undoped stacks' and crystalline oxides' values were calculated beforehand in the DFT code, with the same PAW files. A threshold shift is the vacuum step of a blank, which is the same stack with a layer of HfO₂, less this stack's. In trials with Tc alone, no chain of bonds joined the silica to the hafnia in 8 of 11 cells. The shift of such a cell is that of two separate faces with the oxide between them, and not of a bonded gate stack.", "check_against_measurements": "This method missed its check: for six elements, differences between mean shifts were 0.32 V off, where 0.25 was allowed and predicting no change gives 0.44. That supports a large change's direction, and not its size. The other quantities are unchecked. No measured shift was compared for Tc. No measured shift was compared for V.", "limits": "There is no silicon channel, gate metal or fixed charge, and the layer was put at the interface by hand. The potentials have no explicit long-range electrostatics. PET-MAD's energies favour large dipoles more than r²SCAN's do, so it probably exaggerates differences between layers. The slab's free faces can set its gap. The melt's height is fixed by an assumed volume for each oxide, which the added thickness mostly repeats.", "note": "This is one small glass. Its step scatters from glass to glass by 0.6 to 1.2 V, depending on the layer, so only the mean of many is a prediction. A state's shares are as the DFT code divides it among the atoms, and another division would give other shares.", "zero_of_the_shifts": "The blank only adds HfO₂ to HfO₂, which should shift nothing, yet its vacuum step lies 0.26 ± 0.05 V from that of the stack with no layer, for an unknown cause. So the zero of these shifts is unsure by about that much, and those from the blank were mostly more negative than the measured ones. This layer's mean shift is negative from the blank and positive from the stack with no layer, so the calculation doesn't show which way it moves a threshold.", "r2SCAN": {"vacuum_step_hafnia_less_silica_eV": -1.045, "slab_gap_eV": 1.641, "highest_filled_state_shares": {"O": 0.95, "Si": 0.0, "Hf": 0.05, "V": 0.0, "Tc": 0.0}, "lowest_empty_state_shares": {"O": 0.48, "Si": 0.0, "Hf": 0.02, "V": 0.01, "Tc": 0.49}, "threshold_shift_V": -0.954, "largest_force_left_eV_per_angstrom": 0.092, "dopants": {"Tc": {"effective_coordination_number": 3.92, "oxygen_bond_angstrom": 1.718, "share_of_its_oxygens_on_Si": 0.12, "share_of_its_oxygens_on_Hf": 0.5}, "V": {"effective_coordination_number": 3.83, "oxygen_bond_angstrom": 1.704, "share_of_its_oxygens_on_Si": 0.39, "share_of_its_oxygens_on_Hf": 0.48}}, "Si_O_Si_bridges": 41, "oxygens_on_one_Si": 14, "O_O_bonds": 0}, "HSE06_on_that_structure": {"vacuum_step_hafnia_less_silica_eV": -1.126, "slab_gap_eV": 2.633}, "structure_from_the_learned_potentials": {"cell_angstrom": [10.5, 10.5, 31.0], "elements": "O O O O Si O O Si O O O Si O O Si O O Si O O O O O O O O O O Si O Si O Si O O Si O Si O O O O Si O Si O O Si O O Si Si Si O O Si O O O O O Si Si O Si Si O Si Si Si O O O O O O O O O O O Hf Hf O Hf Hf O O O O O O O O O O O O O Hf O Hf O Hf O O O Hf O O O O Hf O O O O O Hf O Hf O Hf Hf Hf Hf Hf Hf Hf Hf O O O Hf Hf O O Hf O O O Hf O Hf O O O O O V O O O V V O V O O O Tc O O O O V Tc O O O O O V O", "tags": "101111010100111100110011010010011000100010010101010101110000000101001001112111112221212111222121222222121211122211112212112111112122122222221112111111111111111111111111111111", "positions_angstrom": [[0.74, 1.701, 10.186], [8.316, 8.392, 5.62], [2.87, 3.5, 11.464], [9.486, 2.328, 14.665], [10.325, 3.304, 13.654], [6.024, 5.87, 13.607], [6.318, 6.711, 5.441], [2.822, 3.285, 13.083], [1.421, 1.264, 5.695], [6.331, 0.394, 10.555], [6.534, 1.057, 6.12], [5.37, 5.598, 6.133], [3.916, 10.011, 10.3], [4.192, 4.873, 9.577], [8.278, 7.181, 10.949], [10.014, 3.005, 12.14], [9.181, 1.003, 5.761], [1.27, 0.757, 8.992], [7.405, 10.028, 12.901], [8.725, 1.114, 11.046], [0.269, 9.429, 5.896], [5.67, 9.144, 5.928], [6.867, 6.399, 11.086], [3.268, 7.52, 9.245], [2.613, 5.385, 7.736], [5.456, 4.147, 11.609], [7.86, 4.992, 8.297], [8.038, 2.604, 7.478], [4.26, 3.629, 10.6], [3.978, 0.631, 5.896], [2.709, 4.539, 6.352], [9.306, 6.166, 10.211], [2.778, 8.864, 10.112], [3.137, 3.019, 6.649], [5.168, 0.045, 8.193], [8.206, 8.943, 8.52], [1.486, 9.707, 9.562], [0.126, 0.5, 6.279], [1.202, 4.577, 5.76], [2.591, 0.856, 8.065], [1.398, 2.988, 13.797], [9.595, 8.329, 7.942], [6.825, 8.054, 6.202], [9.9, 7.287, 15.015], [2.78, 1.459, 6.564], [4.553, 2.175, 9.897], [8.992, 4.563, 5.958], [5.758, 5.703, 12.029], [10.44, 6.802, 5.967], [6.712, 1.975, 12.665], [10.389, 5.257, 6.44], [8.657, 7.503, 16.062], [3.793, 6.082, 8.577], [8.877, 7.34, 12.439], [9.316, 3.484, 9.801], [7.326, 0.696, 11.795], [3.939, 5.173, 5.464], [8.042, 10.459, 7.955], [7.034, 8.044, 7.831], [0.086, 0.824, 7.891], [4.993, 6.322, 7.534], [9.786, 8.22, 6.326], [7.77, 4.099, 6.948], [8.163, 8.585, 10.113], [9.235, 4.966, 9.167], [4.97, 0.578, 9.719], [6.305, 4.276, 6.289], [5.329, 0.082, 6.57], [9.806, 2.282, 10.741], [7.97, 1.132, 6.843], [10.423, 5.112, 8.075], [0.975, 6.528, 12.903], [2.404, 1.488, 20.457], [1.861, 3.776, 21.316], [5.822, 7.081, 25.504], [9.873, 5.206, 19.803], [4.744, 3.501, 21.956], [7.187, 3.536, 21.094], [4.732, 0.136, 21.936], [1.938, 6.905, 21.46], [8.584, 1.829, 23.742], [1.864, 8.826, 25.131], [4.451, 0.078, 24.032], [7.902, 0.124, 15.666], [9.698, 3.579, 24.031], [6.076, 5.438, 21.351], [5.863, 5.324, 23.549], [4.42, 5.303, 20.117], [3.487, 7.1, 14.267], [7.197, 7.072, 21.453], [8.264, 7.075, 25.557], [3.012, 0.077, 25.555], [3.336, 5.328, 23.743], [0.32, 8.51, 19.351], [0.571, 7.079, 25.503], [9.871, 3.591, 21.91], [5.822, 3.577, 25.506], [0.614, 8.825, 23.546], [3.012, 3.577, 25.559], [1.864, 5.327, 25.131], [8.263, 0.076, 25.555], [7.116, 8.826, 25.132], [5.596, 0.815, 14.922], [1.865, 1.825, 25.131], [9.966, 7.121, 21.934], [0.613, 5.328, 23.545], [10.411, 0.037, 21.816], [0.666, 8.671, 21.392], [9.313, 8.622, 17.061], [3.335, 1.828, 23.742], [8.586, 8.826, 23.742], [8.584, 5.328, 23.741], [6.29, 9.443, 14.505], [0.736, 6.682, 17.39], [4.701, 7.081, 21.929], [4.961, 1.856, 19.918], [8.263, 3.579, 25.558], [5.862, 1.819, 23.549], [3.518, 7.229, 20.253], [0.612, 1.818, 23.547], [8.784, 3.637, 19.821], [7.247, 0.087, 21.264], [7.115, 1.825, 25.133], [6.304, 8.816, 21.524], [3.816, 0.06, 20.082], [0.552, 5.396, 21.373], [0.608, 1.925, 21.343], [4.672, 5.429, 15.017], [4.45, 3.578, 24.035], [3.546, 3.381, 20.334], [3.012, 7.077, 25.556], [5.863, 8.825, 23.548], [2.517, 9.149, 20.645], [9.701, 0.078, 24.03], [7.115, 5.327, 25.133], [3.335, 8.827, 23.742], [0.572, 3.579, 25.501], [4.45, 7.079, 24.032], [5.822, 0.078, 25.504], [0.571, 0.077, 25.503], [6.936, 5.588, 19.318], [6.197, 1.743, 21.509], [3.407, 4.541, 13.844], [9.701, 7.078, 24.03], [2.926, 5.442, 16.41], [0.588, 4.056, 17.243], [5.028, 8.791, 20.012], [3.807, 10.369, 18.041], [3.828, 2.008, 13.32], [7.139, 5.152, 17.718], [9.733, 4.772, 13.952], [3.015, 3.484, 18.258], [4.932, 8.922, 13.062], [0.441, 8.247, 17.682], [10.018, 6.467, 13.491], [10.162, 0.983, 17.07], [3.517, 8.979, 17.127], [3.583, 7.649, 18.166], [4.689, 8.908, 15.896], [7.85, 3.616, 17.937], [9.507, 0.737, 15.554], [10.478, 10.182, 14.697], [4.385, 6.56, 11.733], [5.596, 3.494, 14.854], [7.345, 7.989, 15.299], [5.476, 2.137, 13.918], [1.998, 4.821, 17.73], [5.693, 5.294, 16.812], [8.335, 6.159, 16.901], [1.994, 5.654, 19.292], [2.474, 8.414, 11.667], [9.957, 2.095, 19.77], [3.719, 7.784, 12.763], [1.745, 9.097, 16.806]]}, "structure_after_r2SCAN": {"cell_angstrom": [10.5, 10.5, 31.0], "elements": "O O O O Si O O Si O O O Si O O Si O O Si O O O O O O O O O O Si O Si O Si O O Si O Si O O O O Si O Si O O Si O O Si Si Si O O Si O O O O O Si Si O Si Si O Si Si Si O O O O O O O O O O O Hf Hf O Hf Hf O O O O O O O O O O O O O Hf O Hf O Hf O O O Hf O O O O Hf O O O O O Hf O Hf O Hf Hf Hf Hf Hf Hf Hf Hf O O O Hf Hf O O Hf O O O Hf O Hf O O O O O V O O O V V O V O O O Tc O O O O V Tc O O O O O V O", "tags": "101111010100111100110011010010011000100010010101010101110000000101001001112111112221212111222121222222121211122211112212112111112122122222221112111111111111111111111111111111", "positions_angstrom": [[0.827, 1.794, 10.135], [8.316, 8.392, 5.62], [3.109, 3.579, 11.553], [9.858, 2.535, 14.93], [10.544, 3.332, 13.66], [6.362, 5.911, 13.527], [6.318, 6.711, 5.441], [3.112, 3.386, 13.167], [1.421, 1.264, 5.695], [6.384, 0.335, 10.53], [6.534, 1.057, 6.12], [5.37, 5.598, 6.133], [3.942, 10.064, 10.301], [4.244, 4.878, 9.553], [8.455, 7.252, 10.913], [10.12, 2.632, 12.307], [9.181, 1.003, 5.761], [1.27, 0.757, 8.992], [7.74, 10.08, 12.775], [8.798, 1.117, 10.788], [0.269, 9.429, 5.896], [5.67, 9.144, 5.928], [7.06, 6.459, 11.036], [3.28, 7.527, 9.268], [2.613, 5.385, 7.736], [5.68, 4.198, 11.522], [7.86, 4.992, 8.297], [8.038, 2.604, 7.478], [4.427, 3.668, 10.591], [3.978, 0.631, 5.896], [2.709, 4.539, 6.352], [9.416, 6.246, 10.106], [2.828, 8.886, 10.156], [3.137, 3.019, 6.649], [5.168, 0.045, 8.193], [8.206, 8.943, 8.52], [1.51, 9.726, 9.626], [0.126, 0.5, 6.279], [1.202, 4.577, 5.76], [2.591, 0.856, 8.065], [1.635, 3.179, 13.784], [9.595, 8.329, 7.942], [6.825, 8.054, 6.202], [10.516, 7.296, 14.837], [2.78, 1.459, 6.564], [4.675, 2.203, 9.897], [8.992, 4.563, 5.958], [5.975, 5.743, 11.972], [10.44, 6.802, 5.967], [6.901, 1.995, 12.518], [10.389, 5.257, 6.44], [9.339, 7.633, 15.936], [3.793, 6.082, 8.577], [9.15, 7.409, 12.366], [9.38, 3.602, 10.004], [7.483, 0.698, 11.653], [3.939, 5.173, 5.464], [8.042, 10.459, 7.955], [7.034, 8.044, 7.831], [0.086, 0.824, 7.891], [4.993, 6.322, 7.534], [9.786, 8.22, 6.326], [7.77, 4.099, 6.948], [8.238, 8.659, 10.117], [9.235, 4.966, 9.167], [5.024, 0.593, 9.715], [6.305, 4.276, 6.289], [5.329, 0.082, 6.57], [9.902, 2.289, 10.765], [7.97, 1.132, 6.843], [10.423, 5.112, 8.075], [1.241, 6.37, 12.597], [3.371, 1.768, 20.476], [2.8, 4.076, 21.289], [6.83, 7.372, 25.486], [10.705, 5.51, 19.826], [5.708, 3.776, 21.932], [8.122, 3.816, 21.054], [5.688, 0.411, 21.898], [2.868, 7.224, 21.487], [9.593, 2.12, 23.724], [2.873, 9.117, 25.113], [5.459, 0.368, 24.013], [8.343, 0.213, 15.61], [10.707, 3.87, 24.013], [7.0, 5.723, 21.307], [6.871, 5.615, 23.53], [5.259, 5.587, 20.131], [3.823, 7.144, 14.239], [8.133, 7.342, 21.358], [9.272, 7.366, 25.539], [4.02, 0.368, 25.537], [4.344, 5.619, 23.725], [1.045, 8.794, 19.334], [1.58, 7.37, 25.485], [10.824, 3.873, 21.884], [6.83, 3.868, 25.488], [1.622, 9.116, 23.528], [4.021, 3.868, 25.54], [2.872, 5.618, 25.112], [9.272, 0.367, 25.537], [8.125, 9.117, 25.114], [6.012, 0.801, 14.814], [2.873, 2.116, 25.113], [10.91, 7.414, 21.915], [1.621, 5.619, 23.526], [11.356, 0.339, 21.812], [1.583, 8.977, 21.365], [10.022, 8.786, 16.882], [4.344, 2.119, 23.724], [9.595, 9.117, 23.724], [9.592, 5.619, 23.723], [6.763, 9.434, 14.419], [1.456, 6.944, 17.401], [5.673, 7.388, 21.908], [5.903, 2.122, 19.877], [9.271, 3.87, 25.54], [6.871, 2.11, 23.531], [4.428, 7.529, 20.282], [1.62, 2.109, 23.529], [9.731, 3.883, 19.801], [8.196, 0.363, 21.212], [8.123, 2.116, 25.115], [7.248, 9.092, 21.484], [4.76, 0.335, 20.033], [1.464, 5.696, 21.354], [1.574, 2.219, 21.329], [5.184, 5.422, 15.039], [5.458, 3.869, 24.017], [4.485, 3.64, 20.349], [4.021, 7.368, 25.538], [6.872, 9.116, 23.53], [3.399, 9.451, 20.557], [10.709, 0.369, 24.011], [8.124, 5.618, 25.115], [4.344, 9.118, 23.723], [1.58, 3.87, 25.482], [5.459, 7.37, 24.014], [6.831, 0.369, 25.486], [1.58, 0.368, 25.485], [7.651, 5.861, 19.216], [7.147, 2.011, 21.477], [3.775, 4.577, 13.976], [10.709, 7.369, 24.011], [3.616, 5.737, 16.49], [1.29, 4.337, 17.372], [5.94, 9.072, 19.981], [4.678, 10.582, 17.976], [4.085, 2.071, 13.399], [7.872, 5.304, 17.661], [9.896, 4.81, 13.72], [3.746, 3.795, 18.322], [5.321, 8.909, 13.026], [1.121, 8.504, 17.668], [10.345, 6.478, 13.307], [10.537, 0.989, 17.199], [4.22, 9.189, 17.14], [4.36, 7.898, 18.198], [5.27, 8.924, 15.824], [8.654, 3.822, 17.981], [9.936, 0.856, 15.646], [10.974, 10.474, 14.678], [4.598, 6.589, 11.719], [6.007, 3.494, 14.811], [8.004, 8.102, 15.19], [5.78, 2.142, 13.869], [2.703, 5.115, 17.82], [6.425, 5.326, 16.719], [9.044, 6.319, 16.828], [2.74, 6.004, 19.337], [2.674, 8.456, 11.74], [10.967, 2.395, 19.727], [4.016, 7.851, 12.766], [2.449, 9.372, 16.865]]}, "run_times": ["melt and quench of 2 cells with the learned potential PET-MAD, 64 runs (174 atoms): 2,580 to 5,944 s each on 4 vCPUs (AMD EPYC, Intel Xeon).", "r²SCAN relaxation, 127 runs (174 atoms): 127 to 1,290 s each on 16 vCPUs (AMD EPYC, Intel Xeon).", "HSE06 single point, 4 runs (174 atoms): 1,443 to 2,003 s each on 16 vCPUs (Intel Xeon)."]}